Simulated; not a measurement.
{"subject": "Diffusion of one B adatom on Os(0001)", "series": ["Adatoms on Os(0001), in which the adatom changes", "B adatoms on metals' close-packed faces, in which the substrate's metal changes"], "substrate": "The cell has Os₆₄ and one adatom, in 10.92 × 10.92 Å at 60°, and is 22.0 Å high. It was cut from the hcp crystal (a = 2.731 Å in r²SCAN+rVV10, and r²SCAN+rVV10's c/a of 1.578), with close-packed rows along x, and its lowest 32 atoms are held. The clean slab was relaxed in each semilocal method, also from one random shake, which found nothing lower by over 0.02 eV. No other reconstruction was tried, whatever the real face does.", "method": {"r²SCAN+rVV10": "Plane-wave PAW in the DFT code, with a cutoff of 570 eV (the middle of a smooth one), 3 × 3 k-points centred on Γ, Gaussian smearing of 0.15 eV extrapolated to zero, and a dipole correction. Sites and saddles were run without spin, unless a test of each found a lower magnetic state. Each site and saddle is converged to 0.03 eV/Å on DFT's own forces, and each saddle's DFT curvature along its path is negative or nearly zero, unless a doubt says otherwise. Forces had an SCF tolerance of 1e-6 eV an atom, which is looser than the default. Each energy had the default, and the program's search for lower electronic states.", "PBEsol": "Converged in the same way at its own lattice constant (-0.1%), with a cutoff of 420 eV. Its points began at r²SCAN+rVV10's, and it had no search of its own for other sites or paths.", "RPBE": "Converged in the same way at its own lattice constant (+1.2%), with a cutoff of 420 eV. Its points began at r²SCAN+rVV10's, and it had no search of its own for other sites or paths.", "search": "The learned potential PET-MAD-S v1.6.0, corrected to this case's 10 r²SCAN+rVV10 points, proposed the structures. From 6 unlike places it found 2 sites and traced 2 paths between sites. Exchange with the surface's atoms isn't covered. Every energy here is DFT's, but which sites a saddle joins, and the stability of each point in other directions, rest on that corrected potential.", "left_out": "The energies have no zero-point or thermal part, and no spin–orbit coupling. The cell is neutral, and the surface has no defects but those named."}, "known_errors": ["Against 87 measured barriers on flat faces, mostly of metals, r²SCAN+rVV10's median error is 26% (0.08 eV), more often too high than too low, which misses our mark of 20%. Between cases that share an adatom or a substrate and differ by over 0.1 eV, it has the right order in 169 of 186 pairs, with a mean error of 47% of the mean difference. The measurements have errors too, and those of different laboratories sometimes differ severalfold. On the 67 that all three have, the median errors are 25% in r²SCAN+rVV10, 26% in PBEsol and 19% in RPBE.", "Against 26 measured adsorption energies of metal atoms, nearly all on metals, r²SCAN+rVV10's median error is 26% (0.53 eV; always guessing the measured median gives 15%), and it binds too strongly in 21. That misses our mark of 10%.", "A harder search from other starts, begun on another potential, was made for 24 random cases of this sort. It changed none of 31 barriers by over 0.03 eV, and 2 more had a value in only one of the searches. Rearranged structures are only met by chance, and it met one over 0.1 eV below the usual search's lowest in 1 of those cases. In one its lowest site was 1.6 eV (20%) higher.", "In 15 random cases on flat metals, two more layers with a finer k-mesh and more vacuum changed barriers by a mean of 0.01 eV (2% of their mean size) and at most 0.03 eV, and adsorption energies by a mean of 0.04 eV (1% or less of their mean size) and at most 0.14 eV. In 1 case the larger cell gave no barrier. In one more the two cells' lowest sites were unlike structures, 2.8 eV apart.", "In 11 random cases on flat metals, a wider cell changed barriers by a mean of 0.01 eV (3% of their mean size) and at most 0.07 eV, and adsorption energies by a mean of 0.04 eV (1% of their mean size) and at most 0.11 eV. In one more the two cells' lowest sites were unlike structures, 1.1 eV apart."], "meanings": "An adsorption energy is from the clean slab and the free atom, and is negative where the atom binds. A barrier for hopping is the highest saddle on the lowest route that was found from the adatom's lowest site to a copy of it, less that site's energy. A structure counts as rearranged, and not as a site, if an atom of the slab has left its place, or if the adatom lies over 2 Å below where it would touch the slab from above (by covalent radii).", "energies_eV": {"barrier for hopping, in the easiest direction": {"r²SCAN+rVV10": 0.631, "PBEsol": 0.62, "RPBE": 0.59}, "adsorption energy": {"r²SCAN+rVV10": -6.661, "PBEsol": -6.927, "RPBE": -6.109}}, "agreement_between_methods": ["The barrier for hopping spans 0.041 eV among these 3 methods, or 7% of their mean size.", "The adsorption energy spans 0.818 eV among these 3 methods, or 12% of their mean size.", "They agree on the sign of each energy that more than one of them gives."], "rates_per_second": {"about": "At 25, 100, 250 and 400 °C, for crossing one copy of that saddle from the site that its barrier counts from, by transition-state theory with no tunnelling or recrossing. Every method takes r²SCAN+rVV10's prefactors, which treat the adatom alone, on a held slab, as a quantum harmonic oscillator. The prefactors haven't been checked against measurements, and an error of 0.1 eV in a barrier changes a rate 49-fold at 25 °C and 5.6-fold at 400 °C.", "hopping, in the easiest direction": {"prefactor": "1.0e13, 1.0e13, 1.0e13, 1.0e13 (from vibrations of 14.1, 14.1 and 18.5 THz at the site, and 18.8 and 19.4 THz across the saddle)", "r²SCAN+rVV10": "2.2e2, 3.1e4, 8.5e6, 1.9e8", "PBEsol": "3.4e2, 4.3e4, 1.1e7, 2.3e8", "RPBE": "1.1e3, 1.1e5, 2.1e7, 3.9e8", "fastest_over_slowest": "4.9, 3.6, 2.5, 2"}}, "routes_in_r²SCAN+rVV10": {"barrier for hopping, in the easiest direction": "Routes of this height span the whole plane. On the corrected potential one of them has 2 moves, of 1.6 and 1.6 Å, and advances by (2.7, 0.0) Å."}, "sites_and_saddles_in_r²SCAN+rVV10": {"lowest site": {"place": "an hcp hollow (above an atom of the second layer)", "nearest_neighbours_A": "3 Os at 2.04", "height_over_the_clean_slab's_outermost_atom_A": 1.23, "most_displaced_atom_of_the_slab": "Os, by 0.11 Å", "adatom's_Bader_charge_e": 0.05, "adatom's_Hirshfeld_moment_muB": 0.0, "change_in_the_work_function_eV": 0.01, "atoms_around_the_adatom_A": "B 0.00 0.00 0.00; Os 1.45 -0.84 -1.17; Os 0.00 1.67 -1.17; Os -1.45 -0.84 -1.17; Os 0.00 0.00 -3.32; Os 2.77 1.60 -1.24; Os 0.00 -3.20 -1.24; Os -2.77 1.60 -1.24"}, "saddle of the hop": {"energy_over_the_lowest_site_eV": 0.631, "place": "0.3 Å from a bridge", "nearest_neighbours_A": "2 Os at 1.98", "height_over_the_clean_slab's_outermost_atom_A": 1.34, "most_displaced_atom_of_the_slab": "Os, by 0.15 Å", "adatom's_Bader_charge_e": 0.09, "adatom's_Hirshfeld_moment_muB": 0.0, "change_in_the_work_function_eV": -0.01, "adatom's_rough_share_of_the_motion_along_the_path": 0.95, "atoms_around_the_adatom_A": "B 0.00 0.00 0.00; Os 0.55 -1.41 -1.27; Os -0.95 1.18 -1.27; Os 1.82 1.05 -1.29; Os -2.31 -1.33 -1.31; Os -0.91 -0.53 -3.42; Os 3.21 -1.32 -1.34; Os 0.46 3.44 -1.34; Os 1.82 -0.52 -3.42; Os 0.45 1.83 -3.42; Os -0.91 -3.69 -1.34; Os -3.66 1.05 -1.34"}, "other site 1": {"energy_over_the_lowest_site_eV": 0.524, "place": "an fcc hollow (above no atom of the second layer)", "nearest_neighbours_A": "2 Os at 2.05, 1 Os at 2.06", "height_over_the_clean_slab's_outermost_atom_A": 1.31, "most_displaced_atom_of_the_slab": "Os, by 0.10 Å", "adatom's_Bader_charge_e": 0.0, "adatom's_Hirshfeld_moment_muB": 0.0, "change_in_the_work_function_eV": 0.0, "atoms_around_the_adatom_A": "B 0.00 0.00 0.00; Os 1.42 0.82 -1.23; Os 0.00 -1.64 -1.23; Os -1.43 0.82 -1.23; Os 2.76 -1.59 -1.31; Os 0.00 3.19 -1.31; Os -2.76 -1.59 -1.31; Os 1.36 -0.79 -3.39; Os 0.00 1.58 -3.39; Os -1.37 -0.79 -3.39"}}, "clean_surface": {"work_function_eV": {"r²SCAN+rVV10": 5.48, "PBEsol": 5.47, "RPBE": 5.2}, "top_layer's_d_band_centre_from_the_Fermi_level_eV": {"r²SCAN+rVV10": {"Os": -1.7}}}, "free_atom": {"moment_muB": {"r²SCAN+rVV10": 1.0, "PBEsol": 1.0, "RPBE": 1.0}}, "run_times": ["r²SCAN+rVV10 relaxation of a bulk metal in the DFT code (2 atoms): 18 s on 8 vCPUs (AMD EPYC).", "r²SCAN+rVV10 relaxation of a clean slab (64 atoms): 483 s on 16 vCPUs (AMD EPYC).", "search for sites and paths on the learned potential PET-MAD-S v1.6.0 (65 atoms): 106 s on 8 vCPUs (AMD EPYC).", "r²SCAN+rVV10 single points that steer the search in the DFT code (65 atoms): 27 s on one H100.", "search for sites and paths on the learned potential PET-MAD-S v1.6.0, corrected to the DFT points so far, 3 runs (65 atoms): 70 to 189 s each on 8 vCPUs (Intel Xeon).", "r²SCAN+rVV10 points that settle a minimum, and its search for lower states, in the DFT code, 2 runs (65 atoms): 39 to 53 s each on one H100.", "r²SCAN+rVV10 points that settle a saddle, and its search for lower states, in the DFT code (65 atoms): 50 s on one H100.", "r²SCAN+rVV10 single point of a clean slab, with the search for lower states, in the DFT code (64 atoms): 1,715 s on 16 vCPUs (Intel Xeon).", "r²SCAN+rVV10 states of a free atom in the DFT code (1 atoms): 679 s on 8 vCPUs (AMD EPYC).", "r²SCAN+rVV10 single points for the adatom's vibrations in the DFT code, 2 runs (65 atoms): 24 to 29 s each on one H100.", "PBEsol relaxation of a bulk metal in the DFT code (2 atoms): 9 s on 8 vCPUs (AMD EPYC).", "PBEsol relaxation of a clean slab, 2 runs (64 atoms): 23 to 319 s each on 16 vCPUs (AMD EPYC).", "PBEsol single point of a clean slab, with the search for lower states, in the DFT code (64 atoms): 318 s on 16 vCPUs (AMD EPYC).", "PBEsol states of a free atom in the DFT code (1 atoms): 43 s on 8 vCPUs (AMD EPYC).", "PBEsol points that settle a minimum, and its search for lower states, in the DFT code (65 atoms): 37 s on one H100.", "PBEsol points that settle a saddle, and its search for lower states, in the DFT code (65 atoms): 37 s on one H100.", "RPBE relaxation of a bulk metal in the DFT code (2 atoms): 9 s on 8 vCPUs (AMD EPYC).", "RPBE relaxation of a clean slab, 2 runs (64 atoms): 32 to 323 s each on 16 vCPUs (AMD EPYC).", "RPBE single point of a clean slab, with the search for lower states, in the DFT code (64 atoms): 361 s on 16 vCPUs (AMD EPYC).", "RPBE states of a free atom in the DFT code (1 atoms): 189 s on 8 vCPUs (Intel Xeon).", "RPBE points that settle a minimum, and its search for lower states, in the DFT code (65 atoms): 25 s on one H100.", "RPBE points that settle a saddle, and its search for lower states, in the DFT code (65 atoms): 31 s on one H100."]}